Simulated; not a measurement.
{"formula": "Ta3Nb2Ir", "space_group": "Cmmm", "property": "Mössbauer parameters", "of": {"nucleus": "193Ir"}, "method": {"name": "r²SCAN", "program": "dft", "known_error": "These runs use's own PAW data, which differ from the ground state's."}, "notes": ["Spin–orbit coupling is left out, which can move the gradients at and beside Ta and Ir. In our tests it moved some heavy elements' by next to nothing, and Bi's in Bi₂Se₃ by over half."], "values": {"sites": {"Ir": {"isomer_shift_mm_per_s": 1.18, "quadrupole_splitting_mm_per_s": -2.31, "Vzz_1e21_V_per_m2": -14.9, "asymmetry": 0.14, "Vzz_axis": "along c"}}}, "structure": {"cell": {"a": 4.584, "b": 13.771, "c": 6.534}, "sites": [["Ta", "4k", 0, 0, 0.2521], ["Ta", "8n", 0, 0.3323, 0.2523], ["Nb", "2b", 0.5, 0, 0], ["Nb", "2c", 0.5, 0, 0.5], ["Nb", "4i", 0, 0.1679, 0], ["Ir", "4j", 0, 0.1668, 0.5]], "relaxed_in": "r²SCAN", "starting_structure": "a calculated one from the Alexandria database"}, "ground_state": {"method": "r²SCAN", "program": "dft", "energy_above_hull_meV_per_atom": 44, "magnetic_order": "none"}, "notes_on_the_results": {"notes": ["The parameters are for atoms at rest. Velocities are for the γ ray of 73 keV. The splitting has the sign of eQVzz, for the ground level's tabulated quadrupole moment Q of +751 mb (Stone, IAEA, INDC(NDS)-0833, 2021).", "By Löwdin's projections in the DFT code, Ir's d orbitals hold 7.84 electrons, and dxy + dx²−y² − (dxz + dyz)/2 − dz² is +0.02, with z along the axis of Vzz. These counts move charge from anions to cations, so they compare only between sites with like neighbours, and to about 0.03 electron. A positive imbalance makes Vzz more positive, but uneven p orbitals, which aren't counted, often outweigh it.", "The isomer shift is against Ir metal, from the density at the nucleus by a straight line that is fitted to the measured shifts of 7 sites. So few sites make the known error itself unsure, and five of them are complex ions, which we calculated in salts of our own choice."]}, "run_times": {"this_property": ["r²SCAN single point with electric field gradients (12 atoms, 900 k-points): 4.1 min on 4 vCPUs (Intel Xeon).", "r²SCAN single point with electric field gradients on a coarser k-mesh as a check (12 atoms, 432 k-points): 57 s on 4 vCPUs (Intel Xeon).", "r²SCAN single point (12 atoms, 432 k-points): 35 s on 4 vCPUs (AMD EPYC).", "Together these used 23 vCPU-minutes."]}}